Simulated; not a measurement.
{"formula": "CePdIn", "space_group": "P-62m", "property": "a calculation that gave no result", "of": {"calculation": "a metal's optical spectrum", "settings": {"wavelength": 633, "thickness": 10, "windows": true}}, "method": {"name": "a metal's optical spectrum, for the crystal as relaxed in r²SCAN", "program": "dft"}, "notes": ["The remaining notes are on the crystal's structure and ground state.", "r²SCAN leaves the 4f electron of trivalent Ce at the Fermi level, which can make an insulator a metal. A partly filled 4f shell has several states in r²SCAN, and a calculation can end in one that is up to 0.1 eV per atom above the lowest.", "r²SCAN can give a metal moments that are too large, or that the real one lacks, and can choose the wrong order."], "caution": "The crystal's structure or ground state is in some doubt; see the notes after the results.", "structure": {"cell": {"a": 7.78, "c": 4.019}, "sites": [["Ce", "3f", 0.414, 0, 0], ["Pd", "1a", 0, 0, 0], ["Pd", "2d", "1/3", "2/3", 0.5], ["In", "3g", 0.7498, 0, 0.5]], "relaxed_in": "r²SCAN", "starting_structure": "a measured one from the Crystallography Open Database"}, "ground_state": {"method": "r²SCAN", "program": "dft", "energy_above_hull_meV_per_atom": 0, "magnetic_order": "antiferromagnetic", "kind_of_order_is_decided_in_this_method": false}, "notes_on_the_results": {"notes": ["It was stopped before it finished.", "The remaining notes are on the crystal's structure and ground state.", "Learned potentials relaxed some other structures of this formula and put them higher, and DFT didn't calculate them, so one may still be lower.", "The magnetic order is undecided, since the lowest states are too close to rank with confidence."]}, "run_times": {"this_calculation": ["r²SCAN single point with independent-particle optics, unfinished (18 atoms, 7×7×7 k-mesh, 220 empty bands, spin-polarised): 7.5 h on 16 vCPUs (AMD EPYC)."]}}